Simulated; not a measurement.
{"formula": "InAlO3", "space_group": "R-3", "property": "band gap", "method": {"name": "HSE06, without phonons or spin–orbit coupling, but for the values that name the coupling", "program": "dft"}, "notes": ["HSE06's band edges were sought on its k-mesh, at points where the ground state's bands lie at or near their edges, and where its own levels pointed to a narrower gap. So a place that symmetry doesn't fix is usually taken from those bands, and is only rough.", "Coordinates of k are in the reciprocal axes of the conventional cell."], "caution": "The crystal's structure or ground state is in some doubt; see the notes after the results.", "structure": {"cell": {"a": 5.095, "c": 14.016}, "sites": [["In", "6c", 0, 0, 0.1362], ["Al", "6c", 0, 0, 0.3457], ["O", "18f", 0.0175, 0.3839, 0.9243]], "relaxed_in": "r²SCAN", "starting_structure": "a calculated one from the Open Quantum Materials Database"}, "values": {"band_gap_eV": 4.33, "gap_type": "indirect", "valence_top_at": "near k = (0.26, −0.05, 0.12)", "conduction_bottom_at": "Γ", "least_direct_gap_eV": 4.54, "least_direct_gap_at": "near k = (0.04, 0, 0.02)", "band_gap_with_spin_orbit_eV": 4.34}, "ground_state": {"method": "r²SCAN", "program": "dft", "energy_above_hull_meV_per_atom": 60, "band_gap_eV": 3.34, "magnetic_order": "none"}, "notes_on_the_results": {"notes": ["The gap with spin–orbit coupling is HSE06's, plus the 0.01 eV that the coupling adds to the gap in r²SCAN on this structure.", "The remaining notes are on the crystal's structure and ground state.", "Another structure of this formula, one from the Materials Project in space group P6_3/mmc, lies 28 meV per atom below the crystal."], "on_the_method": {"known_error": "In our tests on crystals other than halides to which it gave 4 to 6 eV, HSE06 missed 14 measured band gaps by 0.4 eV on average, nearly always too narrow, and 28 edges of absorption by as much, either way."}}, "run_times": {"this_property": ["HSE06 single point with band energies (10 atoms, 4×4×4 k-mesh, bands at 2 k-points): 11 s on 16 vCPUs (AMD EPYC).", "r²SCAN+SOC single point with band energies (10 atoms, 98 k-points, with a search for the band edges over many further k-points): 9 s on 16 vCPUs (AMD EPYC).", "Together these used 5.3 vCPU-minutes.", "Of these, the runs added for a study of the band edges with spin–orbit coupling (methods run: r²SCAN+SOC) used 2.4 vCPU-minutes.", "A calculation may also rest on runs that weren't added for it."]}}